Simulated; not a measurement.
{"formula": "Cu3Ag", "space_group": "Pm-3m", "property": "phonon-limited electrical resistivity", "method": {"name": "Harmonic phonons and their coupling to the electrons by linear response in r²SCAN, without spin–orbit coupling, and then the Boltzmann equation, whose result our own script scales to the converged plasma energy", "program": "dft", "known_error": "In our tests it gave 0.35 to 1.6 times the measured resistivities of 37 compounds, and typically 0.85 times."}, "notes": ["The resistivity is the ordered model's. Scattering by disorder is left out, and can far outweigh the phonons', so the disordered alloy's may be many times higher.", "The mesh of phonons stands for a supercell 13 Å wide. The electrons' smearing of 0.4 eV, with which the phonons were calculated, can hide a weak charge-density wave.", "The wire is a square one along an edge of the cubic cell, whose walls scatter every electron diffusely. Wires in other directions may differ: in our two tests on cubic metals, they gave up to 7% more in NiAl, and about twice as much in ReO₃.", "In our tests on 20 superconductors, λ in r²SCAN was typically 1.5 times the value inferred from experiment."], "caution": "Some of these results are doubtful; see the notes after them.", "structure": {"cell": {"a": 3.727}, "sites": [["Cu", "3c", 0, 0.5, 0.5], ["Ag", "1a", 0, 0, 0]], "relaxed_in": "r²SCAN", "starting_structure": "an ordered model of a disordered alloy, made by putting other elements into a structure from the Materials Project or the Crystallography Open Database and relaxing it with the learned potential PET-OMat"}, "values": {"resistivity_300K_microohm_cm": 2.5, "resistivity_rise_300K_percent_per_K": 0.36, "resistivity_77K_microohm_cm": 0.43, "resistivity_of_8nm_wire_along_best_of_three_axes_300K_microohm_cm": 12, "current_weighted_mean_free_path_300K_nm": 32, "drude_lifetime_300K_fs": 27, "electronic_thermal_conductivity_by_wiedemann_franz_300K_W_per_m_K": 290, "plasma_energy_eV": 8.5, "root_mean_square_fermi_speed_1e6_m_per_s": 1.14, "states_of_both_spins_at_fermi_level_per_eV_per_atom": 0.28, "electron_phonon_coupling_lambda": 0.16, "transport_electron_phonon_coupling": 0.16, "phonon_energy_below_which_half_of_the_transport_coupling_lies_meV": 14, "phonon_energy_below_which_half_of_the_resistivity_at_77K_lies_meV": 13}, "ground_state": {"method": "r²SCAN", "program": "dft", "energy_above_hull_meV_per_atom": 101, "magnetic_order": "none"}, "notes_on_the_results": {"notes": ["In μΩ cm, the resistivity is 1207 times the transport coupling, λ_tr, over the square of the plasma energy in eV, times 0.97 for how fully 300 K excites the phonons, and times 0.98 for the rest: the current favours the states that scatter least, and the bands change within kT of the Fermi level. The rise with temperature and the value at 77 K are by Ziman's formula, which at 77 K lay 10 to 80% above the full Boltzmann equation in our tests.", "The mean free path isn't scaled to the converged plasma energy, and its convergence with the mesh for the Fermi surface wasn't checked. With an eighth of the points on the mesh for the Fermi surface, the resistivity comes out 2% lower, and the wire's differs by 16%. The full mesh's density of states is within 3% of the converged one. The phonons' own mesh wasn't refined.", "The remaining notes are on the crystal's structure and ground state.", "Another structure of this formula, one from OQMD in space group P4/nmm, lies 43 meV per atom below the crystal."]}, "run_times": {"this_property": ["r²SCAN single point (4 atoms, 256 k-points): 5 s on 4 vCPUs (AMD EPYC).", "r²SCAN relaxation, 2 runs (4 atoms): 6 s (686 k-points, 4 steps) and 12 s (4,394 k-points, 2 steps) on 4 vCPUs (AMD EPYC).", "r²SCAN DFPT electron–phonon coupling with its ground state, Boltzmann resistivity and Eliashberg equations (4 atoms, 864 k-points, 32-point q-mesh, 16,384-point fine k- and q-mesh): 20 min on 16 vCPUs (AMD EPYC).", "Together these used 5.3 vCPU-hours."]}}